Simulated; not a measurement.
{"formula": "Mg5O4(OH)2", "space_group": "P-3m1", "property": "electric field gradients and quadrupole couplings", "method": {"name": "r²SCAN+rVV10", "program": "dft", "known_error": "In our tests on 74 crystals, 83 quadrupole couplings of various elements lay typically 10% from the measured ones, and within 25% four times in five, though small ones can be far off."}, "notes": ["The gradients are for atoms at rest. Vzz is the tensor's principal value of largest size. A coupling is the size of eQVzz/h, for the isotope's tabulated quadrupole moment Q (Stone, IAEA, INDC(NDS)-0833, 2021). A site's number counts its element's sites in the structure's order.", "Our tests had no ²H. Where water or a CH₃, NH₃ or NH₄ group turns, a measured coupling is an average, and can be far smaller.", "The remaining notes are on the crystal's structure and ground state.", "The gap in r²SCAN+rVV10 is typically 20 to 30% too narrow, by our tests."], "values": {"sites": {"Mg1": {"Vzz_1e21_V_per_m2": 0.114, "asymmetry": 0.0, "Vzz_axis": "along c", "isotope": "25Mg", "quadrupole_coupling_size_MHz": 0.549, "highest_NQR_line_MHz": 0.165}, "Mg2": {"Vzz_1e21_V_per_m2": 0.113, "asymmetry": 0.0, "Vzz_axis": "along c", "isotope": "25Mg", "quadrupole_coupling_size_MHz": 0.542, "highest_NQR_line_MHz": 0.163}, "Mg3": {"Vzz_1e21_V_per_m2": 0.079, "asymmetry": 0.0, "Vzz_axis": "along c", "isotope": "25Mg", "quadrupole_coupling_size_MHz": 0.38, "highest_NQR_line_MHz": 0.114}, "O1": {"Vzz_1e21_V_per_m2": -0.65, "asymmetry": 0.0, "isotope": "17O", "quadrupole_coupling_size_MHz": 0.405, "highest_NQR_line_MHz": 0.122}, "O2": {"Vzz_1e21_V_per_m2": 14.3, "asymmetry": 0.0, "isotope": "17O", "quadrupole_coupling_size_MHz": 8.84, "highest_NQR_line_MHz": 2.65}, "O3": {"Vzz_1e21_V_per_m2": -0.39, "asymmetry": 0.0, "isotope": "17O", "quadrupole_coupling_size_MHz": 0.244, "highest_NQR_line_MHz": 0.073}, "H": {"Vzz_1e21_V_per_m2": 4.62, "asymmetry": 0.0, "isotope": "2H", "quadrupole_coupling_size_MHz": 0.319, "highest_NQR_line_MHz": 0.24}}}, "structure": {"cell": {"a": 3.002, "c": 14.545}, "sites": [["Mg", "1a", 0, 0, 0], ["Mg", "2d", "1/3", "2/3", 0.1659], ["Mg", "2d", "1/3", "2/3", 0.6676], ["O", "2c", 0, 0, 0.2489], ["O", "2d", "1/3", "2/3", 0.4054], ["O", "2d", "1/3", "2/3", 0.9171], ["H", "2d", "1/3", "2/3", 0.4713]], "relaxed_in": "r²SCAN+rVV10", "starting_structure": "a calculated one from the Materials Project"}, "ground_state": {"method": "r²SCAN+rVV10", "program": "dft", "energy_above_hull_meV_per_atom": 17, "magnetic_order": "none"}, "run_times": {"this_property": ["r²SCAN+rVV10 single point with electric field gradients (13 atoms, 432 k-points): 14 s on 4 vCPUs (AMD EPYC)."]}}